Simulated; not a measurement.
{"formula": "BeSO4·4H2O", "space_group": "I-4c2", "property": "spin–orbit splittings at the band edges", "method": {"name": "r²SCAN with spin–orbit coupling", "program": "dft", "known_error": "In our tests on 11 semiconductors with no atom heavier than tellurium, r²SCAN's split-off energies were typically 5% under the measured ones (in Carrier and Wei, arXiv:cond-mat/0403409), while its gaps are usually too narrow, and its spin splittings have had only one test against measurement (Sakano et al., arXiv:1205.3005)."}, "notes": ["The bands, and so the gap, were made self-consistent with spin–orbit coupling, with no atom moved.", "Coordinates of k are in the reciprocal axes of the conventional cell.", "The remaining notes are on the crystal's structure and ground state.", "In a crystal of molecules, the gap in r²SCAN+rVV10 was typically 35 to 45% narrower than by G₀W₀ in our tests."], "structure": {"cell": {"a": 8.021, "c": 10.41}, "sites": [["Be", "4b", 0, 0, 0], ["H", "16i", 0.0426, 0.2314, 0.1182], ["H", "16i", 0.1269, 0.218, 0.3856], ["S", "4c", 0, 0.5, 0.25], ["O", "16i", 0.0847, 0.373, 0.6698], ["O", "16i", 0.1047, 0.1374, 0.0787]], "relaxed_in": "r²SCAN+rVV10", "starting_structure": "a measured one from the Crystallography Open Database"}, "values": {"r²SCAN_gap_without_the_coupling_eV": 6.19, "r²SCAN_gap_with_the_coupling_eV": 6.19, "valence_top_at": "zone-boundary point k = (0.5, 0.5, 0)", "conduction_bottom_at": "Γ", "valence_spin_splitting_meV": 0, "valence_spin_splitting_coefficient_α_eV_Å": "under 0.05", "conduction_spin_splitting_meV": 0, "conduction_spin_splitting_coefficient_α_eV_Å": "under 0.05"}, "ground_state": {"method": "r²SCAN+rVV10", "program": "dft", "energy_above_hull_meV_per_atom": 0, "magnetic_order": "none"}, "notes_on_the_results": {"notes": ["Without the coupling, neither edge is a threefold level that lies clear of the other bands, so no split-off energy is given.", "Spins at the valence edge: the band's two branches lie within 1 meV of each other. Near the zone-boundary point k = (0.5, 0.5, 0) they have no splitting that is linear in k, or one with a coefficient under 0.05 eV Å.", "Spins at the conduction edge: the band's two branches lie within 1 meV of each other. Near Γ they have no splitting that is linear in k, or one with a coefficient under 0.05 eV Å."]}, "run_times": {"this_property": ["r²SCAN single point (36 atoms, 3×3×3 k-mesh): 10 s on 4 vCPUs (AMD EPYC).", "r²SCAN single point (36 atoms, 5×5×5 k-mesh): 8 s on 16 vCPUs (AMD EPYC).", "r²SCAN single point with band energies (36 atoms, 3×3×3 k-mesh, bands at 38 k-points): 10 s on 16 vCPUs (AMD EPYC).", "r²SCAN single point with band energies (36 atoms, 3×3×3 k-mesh, bands at 7 k-points): 15 s on 4 vCPUs (AMD EPYC).", "r²SCAN+SOC single point with band energies (36 atoms, 3×3×3 k-mesh, with a search for the band edges over many further k-points): 37 s on 16 vCPUs (AMD EPYC).", "Together these used 16 vCPU-minutes."]}}